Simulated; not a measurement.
{"material": "MgCu₂ on Si(110)", "family": "metallic compounds on silicon and germanium", "design": {"semiconductor": "Si", "face": "(110)", "contact": "MgCu2"}, "name": "MgCu₂ on Si(110)", "semiconductor": "Si", "semiconductor_face": "(110)", "contact": "MgCu2", "contact_structure": "relaxed from COD 1524810", "contact_space_group": "Fd-3m", "spin": "none, so any magnetic order is left out", "terminating_element": null, "segregated_element": null, "method": "Periodic cells of alternating semiconductor and contact, each with two interfaces and its own orientation of the contact, which takes the strain. The learned potential PET-MAD chose each cell's endings and arrangement. Our DFT code then relaxed all but the semiconductor's middle in r²SCAN (PAW, 480 eV). A barrier joins r²SCAN's Fermi level to the bulk's HSE06 band edges through the electrostatic potential in that middle, with spin–orbit coupling in the valence edge. It and the interface energy are means of the cell's two interfaces. The interface energy is against the bulk semiconductor and the strained contact, whose strain energy is the learned potential's, at the chemical potentials given, which are in the middle of any range that is left free, and against the pure element for any added atoms. That with no reservoir has each cell at the potentials that favour it least, of those that the two crystals allow. A relaxation has settled once its forces are under 0.12 eV/Å and the next step promises under 0.03 eV, or once they are under 0.35 eV/Å and two steps have gained under 0.03 eV.", "check_against_measurements": {"summary": "This method failed its comparison with measurements on such contacts. Against published barriers of 12 compound contacts on Si and Ge, half of them sputtered nitrides and most with one reading, it was 0.30 eV off (root mean square). The difference between two contacts was 0.36 eV off, which is worse than the 0.26 eV of predicting none, and had the right sign in only 7 of 18 pairs that differ by 0.2 eV or more. Three of the nitrides, including the worst miss, had an amorphous layer at the interface, which the calculation lacks, but it fails without them too. SiGe and interface energies are unchecked. So these values are this method's, and aren't known to be a real contact's.", "properties": {}}, "notes": ["every interface is clean and at 0 K; the search lets the outer 3 to 4 Å of each crystal mix, which for a reactive metal can take up most or all of the contact, as that may be only 11 Å thick", "the search is short and can miss the lowest arrangement, and the barriers have no image lowering or band bending", "the k-mesh is shifted to leave out the zone's centre, so states at a band's very edge aren't sampled; a negative barrier means that the Fermi level lies in the band, and its size is rough", "VASP supplied the band edges' small steps from the k-mesh to the true extrema, and the spin–orbit shift"], "caution": "Some of these results are doubtful; see the notes after them.", "electron_barrier_eV": 0.51, "hole_barrier_eV": 0.61, "hse06_band_gap_eV": 1.12, "interface_energy_J_per_m2": 0.8, "interface_energy_with_no_reservoir_J_per_m2": 0.81, "values_are": "means over the cells", "cells_without_a_result": 0, "barrier_standard_error_eV": 0.14, "barrier_standard_error_is": "from the 0.14 eV by which such a contact's cells usually scatter", "chemical_potentials_against_the_elements_eV": {"Si": 0.0, "Mg": -0.19, "Cu": -0.1}, "cells": [{"contact_face": "(110)", "contact_strains_percent": [-4.2, -4.2], "area_angstrom2": 62.8, "formula": "Cu43Mg21Si78", "electron_barrier_eV": 0.51, "hole_barrier_eV": 0.61, "interface_energy_J_per_m2": 0.8, "k_mesh": [4, 4, 1], "largest_force_eV_per_angstrom": 0.043, "relaxation_settled": true, "thickest_mixed_layer_angstrom": 2.2, "contact_atoms": 64, "contact_atoms_over_3.6_angstrom_from_the_semiconductors": 37, "structure_from_the_learned_potential": {"lattice_angstrom": [[3.846, 5.44, 0.0], [-7.693, 5.44, 0.0], [-3.33, -0.399, 38.098]], "species": ["Cu", "Cu", "Cu", "Cu", "Mg", "Mg", "Mg", "Mg", "Cu", "Cu", "Cu", "Cu", "Si", "Cu", "Cu", "Cu", "Si", "Si", "Si", "Cu", "Si", "Mg", "Si", "Cu", "Si", "Si", "Si", "Si", "Si", "Si", "Si", "Si", "Si", "Si", "Si", "Si", "Si", "Si", "Si", "Si", "Si", "Si", "Si", "Si", "Si", "Si", "Si", "Si", "Si", "Si", "Si", "Si", "Si", "Si", "Si", "Si", "Si", "Si", "Si", "Si", "Si", "Si", "Si", "Si", "Si", "Si", "Si", "Si", "Si", "Si", "Si", "Si", "Si", "Si", "Si", "Si", "Si", "Si", "Si", "Si", "Si", "Si", "Si", "Si", "Si", "Si", "Si", "Si", "Si", "Si", "Si", "Si", "Si", "Si", "Si", "Si", "Cu", "Cu", "Cu", "Cu", "Cu", "Cu", "Mg", "Mg", "Mg", "Mg", "Cu", "Cu", "Cu", "Cu", "Cu", "Cu", "Cu", "Cu", "Mg", "Mg", "Mg", "Mg", "Cu", "Cu", "Cu", "Cu", "Cu", "Cu", "Cu", "Cu", "Mg", "Mg", "Mg", "Mg", "Cu", "Cu", "Cu", "Cu", "Cu", "Cu", "Cu", "Cu", "Mg", "Mg", "Mg", "Mg"], "cartesian_positions_angstrom": [[-2.513, 6.446, -15.43], [1.412, 3.73, -15.415], [-6.207, 5.164, -15.392], [-2.429, 2.43, -15.434], [-1.023, 8.541, -14.312], [-0.033, 5.756, -14.321], [-3.879, 8.45, -14.229], [2.923, 5.787, -14.186], [-2.464, 4.461, -14.096], [-6.276, 7.164, -14.019], [-0.509, 3.103, -14.038], [-4.332, 5.841, -13.755], [-2.566, 2.363, -13.072], [-6.352, 4.963, -12.85], [1.485, 3.854, -12.807], [-2.159, 6.465, -12.835], [-5.047, 7.341, -11.924], [-3.945, 4.373, -11.909], [-0.698, 4.66, -11.936], [1.317, 5.982, -11.659], [-2.117, 8.379, -11.622], [-0.055, 1.877, -11.653], [-4.271, 9.716, -11.541], [-2.182, 3.155, -10.876], [-3.721, 5.368, -9.696], [-5.7, 6.664, -9.689], [-0.091, 5.538, -9.693], [-1.964, 6.974, -9.671], [3.81, 5.388, -9.492], [1.932, 6.797, -9.436], [-5.775, 8.134, -7.792], [0.002, 4.097, -7.788], [-3.831, 4.096, -7.7], [-1.91, 8.18, -7.662], [-1.922, 2.762, -7.602], [-3.847, 9.473, -7.609], [-1.904, 6.788, -5.767], [-5.779, 6.817, -5.804], [-1.922, 1.351, -5.733], [-3.85, 5.461, -5.776], [-0.003, 0.01, -5.744], [0.014, 5.418, -5.802], [-3.846, 4.08, -3.846], [-3.846, 9.519, -3.846], [0.0, 4.08, -3.846], [-1.923, 8.159, -3.846], [1.923, 2.72, -3.846], [-1.923, 2.72, -3.846], [-1.923, 6.8, -1.923], [-5.77, 6.8, -1.923], [-1.923, 1.36, -1.923], [-3.846, 5.44, -1.923], [0.0, 0.0, -1.923], [0.0, 5.44, -1.923], [-3.846, 4.08, 0.0], [-3.846, 9.519, 0.0], [0.0, 4.08, 0.0], [-1.923, 8.159, 0.0], [1.923, 2.72, 0.0], [-1.923, 2.72, 0.0], [-1.923, 6.8, 1.923], [-5.77, 6.8, 1.923], [-1.923, 1.36, 1.923], [-3.846, 5.44, 1.923], [0.0, 0.0, 1.923], [0.0, 5.44, 1.923], [-3.846, 4.08, 3.846], [-3.846, 9.519, 3.846], [0.0, 4.08, 3.846], [-1.923, 8.159, 3.846], [1.923, 2.72, 3.846], [-1.923, 2.72, 3.846], [-1.937, 6.805, 5.792], [-5.764, 6.794, 5.748], [-1.924, 1.357, 5.785], [-3.849, 5.426, 5.774], [0.004, 0.003, 5.77], [-0.014, 5.449, 5.759], [1.924, 2.758, 7.626], [-3.846, 4.04, 7.685], [-0.02, 4.077, 7.664], [-3.844, 9.54, 7.706], [-1.943, 8.148, 7.751], [-1.923, 2.686, 7.744], [-5.751, 6.806, 9.505], [-3.868, 5.412, 9.584], [-0.014, 5.427, 9.585], [-7.681, 5.475, 9.633], [-1.943, 6.754, 9.69], [1.897, 6.804, 9.729], [-5.698, 8.126, 11.41], [-0.07, 4.016, 11.435], [-4.0, 4.149, 11.552], [-3.69, 9.636, 11.612], [-1.905, 7.958, 11.731], [-1.997, 2.661, 11.755], [-5.568, 6.169, 12.569], [1.806, 4.628, 12.67], [0.033, 8.104, 13.434], [-1.902, 9.467, 13.595], [-3.835, 10.802, 13.689], [-1.883, 1.36, 13.724], [-0.411, 5.48, 13.783], [0.434, 2.581, 13.834], [-3.368, 5.383, 13.891], [-4.302, 8.14, 13.916], [-1.834, 7.474, 14.94], [-1.997, 3.329, 15.042], [-5.801, 6.02, 15.068], [1.954, 4.798, 15.116], [-3.818, 6.78, 16.243], [-0.012, 4.015, 16.269], [-5.76, 8.123, 16.295], [-1.903, 5.414, 16.217], [0.477, 6.744, 16.328], [-3.352, 9.47, 16.339], [-4.317, 4.044, 16.334], [-0.47, 1.324, 16.334], [-5.734, 6.092, 17.58], [-1.918, 3.395, 17.59], [1.898, 4.705, 17.608], [-1.912, 7.423, 17.566], [-3.84, 10.843, 18.831], [0.009, 8.122, 18.849], [1.935, 6.772, 18.848], [-1.92, 9.476, 18.834], [-3.361, 5.392, 18.84], [0.479, 2.67, 18.863], [-4.314, 8.127, 18.847], [-0.462, 5.417, 18.87], [1.938, 4.734, 20.142], [-1.918, 7.435, 20.127], [-1.909, 3.366, 20.137], [-5.772, 6.085, 20.118], [0.026, 4.05, 21.431], [-3.854, 6.741, 21.393], [-1.908, 5.399, 21.413], [-5.758, 8.127, 21.416], [-3.363, 9.474, 21.349], [0.491, 6.754, 21.434], [-0.473, 1.33, 21.394], [-4.322, 4.039, 21.356]]}, "structure_relaxed_in_r2scan": {"lattice_angstrom": [[3.846, 5.44, 0.0], [-7.693, 5.44, 0.0], [-3.308, -0.404, 38.176]], "species": ["Cu", "Cu", "Cu", "Cu", "Mg", "Mg", "Mg", "Mg", "Cu", "Cu", "Cu", "Cu", "Si", "Cu", "Cu", "Cu", "Si", "Si", "Si", "Cu", "Si", "Mg", "Si", "Cu", "Si", "Si", "Si", "Si", "Si", "Si", "Si", "Si", "Si", "Si", "Si", "Si", "Si", "Si", "Si", "Si", "Si", "Si", "Si", "Si", "Si", "Si", "Si", "Si", "Si", "Si", "Si", "Si", "Si", "Si", "Si", "Si", "Si", "Si", "Si", "Si", "Si", "Si", "Si", "Si", "Si", "Si", "Si", "Si", "Si", "Si", "Si", "Si", "Si", "Si", "Si", "Si", "Si", "Si", "Si", "Si", "Si", "Si", "Si", "Si", "Si", "Si", "Si", "Si", "Si", "Si", "Si", "Si", "Si", "Si", "Si", "Si", "Cu", "Cu", "Cu", "Cu", "Cu", "Cu", "Mg", "Mg", "Mg", "Mg", "Cu", "Cu", "Cu", "Cu", "Cu", "Cu", "Cu", "Cu", "Mg", "Mg", "Mg", "Mg", "Cu", "Cu", "Cu", "Cu", "Cu", "Cu", "Cu", "Cu", "Mg", "Mg", "Mg", "Mg", "Cu", "Cu", "Cu", "Cu", "Cu", "Cu", "Cu", "Cu", "Mg", "Mg", "Mg", "Mg"], "cartesian_positions_angstrom": [[-2.553, 6.456, -15.484], [1.409, 3.741, -15.436], [-6.2, 5.167, -15.418], [-2.458, 2.425, -15.46], [-1.055, 8.537, -14.355], [-0.051, 5.743, -14.322], [-3.898, 8.43, -14.276], [2.908, 5.776, -14.204], [-2.505, 4.485, -14.185], [-6.3, 7.162, -14.03], [-0.538, 3.104, -14.074], [-4.364, 5.852, -13.727], [-2.597, 2.404, -13.103], [-6.392, 4.931, -12.866], [1.449, 3.868, -12.814], [-2.166, 6.464, -12.877], [-5.074, 7.4, -11.911], [-3.946, 4.347, -11.929], [-0.718, 4.71, -11.873], [1.325, 6.013, -11.666], [-2.118, 8.354, -11.614], [-0.077, 1.9, -11.656], [-4.295, 9.705, -11.527], [-2.215, 3.112, -10.906], [-3.69, 5.337, -9.696], [-5.657, 6.65, -9.69], [-0.063, 5.557, -9.667], [-1.951, 6.974, -9.64], [3.844, 5.37, -9.49], [1.983, 6.791, -9.423], [-5.761, 8.129, -7.79], [0.014, 4.101, -7.774], [-3.813, 4.082, -7.692], [-1.901, 8.174, -7.641], [-1.902, 2.753, -7.586], [-3.833, 9.471, -7.594], [-1.897, 6.784, -5.758], [-5.772, 6.816, -5.805], [-1.915, 1.351, -5.73], [-3.844, 5.454, -5.778], [0.002, 0.009, -5.739], [0.023, 5.417, -5.797], [-3.846, 4.08, -3.846], [-3.846, 9.519, -3.846], [0.0, 4.08, -3.846], [-1.923, 8.159, -3.846], [1.923, 2.72, -3.846], [-1.923, 2.72, -3.846], [-1.923, 6.8, -1.923], [-5.77, 6.8, -1.923], [-1.923, 1.36, -1.923], [-3.846, 5.44, -1.923], [0.0, 0.0, -1.923], [0.0, 5.44, -1.923], [-3.846, 4.08, 0.0], [-3.846, 9.519, 0.0], [0.0, 4.08, 0.0], [-1.923, 8.159, 0.0], [1.923, 2.72, 0.0], [-1.923, 2.72, 0.0], [-1.923, 6.8, 1.923], [-5.77, 6.8, 1.923], [-1.923, 1.36, 1.923], [-3.846, 5.44, 1.923], [0.0, 0.0, 1.923], [0.0, 5.44, 1.923], [-3.846, 4.08, 3.846], [-3.846, 9.519, 3.846], [0.0, 4.08, 3.846], [-1.923, 8.159, 3.846], [1.923, 2.72, 3.846], [-1.923, 2.72, 3.846], [-1.934, 6.811, 5.793], [-5.764, 6.795, 5.744], [-1.922, 1.362, 5.785], [-3.846, 5.429, 5.77], [0.002, 0.004, 5.766], [-0.01, 5.453, 5.754], [1.926, 2.764, 7.613], [-3.841, 4.047, 7.679], [-0.014, 4.089, 7.658], [-3.843, 9.548, 7.701], [-1.938, 8.155, 7.747], [-1.918, 2.694, 7.737], [-5.748, 6.814, 9.476], [-3.862, 5.424, 9.566], [0.004, 5.442, 9.573], [-7.675, 5.484, 9.624], [-1.934, 6.761, 9.675], [1.906, 6.826, 9.726], [-5.684, 8.132, 11.384], [-0.04, 4.016, 11.408], [-3.993, 4.175, 11.547], [-3.689, 9.633, 11.592], [-1.902, 7.987, 11.713], [-1.995, 2.702, 11.744], [-5.597, 6.178, 12.573], [1.81, 4.62, 12.661], [0.018, 8.115, 13.429], [-1.913, 9.475, 13.616], [-3.847, 10.816, 13.689], [-1.897, 1.358, 13.691], [-0.408, 5.469, 13.784], [0.438, 2.585, 13.831], [-3.375, 5.376, 13.898], [-4.31, 8.142, 13.915], [-1.835, 7.472, 14.923], [-2.012, 3.319, 15.042], [-5.808, 6.011, 15.089], [1.953, 4.784, 15.116], [-3.814, 6.771, 16.246], [-0.021, 4.008, 16.264], [-5.76, 8.126, 16.306], [-1.902, 5.414, 16.202], [0.473, 6.737, 16.331], [-3.351, 9.455, 16.349], [-4.321, 4.038, 16.355], [-0.472, 1.324, 16.336], [-5.728, 6.092, 17.593], [-1.93, 3.392, 17.597], [1.893, 4.712, 17.612], [-1.906, 7.413, 17.585], [-3.841, 10.84, 18.832], [0.002, 8.111, 18.883], [1.937, 6.782, 18.85], [-1.918, 9.477, 18.851], [-3.36, 5.384, 18.859], [0.48, 2.666, 18.872], [-4.314, 8.115, 18.854], [-0.47, 5.413, 18.89], [1.932, 4.744, 20.147], [-1.924, 7.435, 20.171], [-1.91, 3.363, 20.177], [-5.787, 6.077, 20.153], [0.037, 4.046, 21.47], [-3.862, 6.729, 21.421], [-1.906, 5.398, 21.455], [-5.751, 8.137, 21.422], [-3.372, 9.468, 21.353], [0.496, 6.744, 21.478], [-0.479, 1.33, 21.401], [-4.324, 4.033, 21.387]]}}], "notes_on_the_results": {"notes": ["in its cell the two crystals have mixed, so the interface isn't abrupt: the barrier there is that of the mixed layer found, and not of the contact's own crystal and face, and the interface energy includes the heat of that reaction, as far as this thin cell and short search let it go"]}, "run_times": ["structure search with the learned potential PET-MAD (142 atoms): 942 s on 16 vCPUs (AMD EPYC).", "r²SCAN relaxation in our DFT code (142 atoms): 116 s on 16 vCPUs (AMD EPYC).", "r²SCAN single point in our DFT code (142 atoms): 1,006 s on 16 vCPUs (Intel Xeon)."]}